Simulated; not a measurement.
{"formula": "Y2InS", "space_group": "R3m", "property": "electric field gradients and quadrupole couplings", "method": {"name": "r²SCAN+rVV10", "program": "dft", "known_error": "In our tests on 74 crystals, 83 quadrupole couplings of various elements lay typically 10% from the measured ones, and within 25% four times in five, though small ones can be far off."}, "notes": ["The gradients are for atoms at rest. Vzz is the tensor's principal value of largest size. A coupling is the size of eQVzz/h, for the isotope's tabulated quadrupole moment Q (Stone, IAEA, INDC(NDS)-0833, 2021). A site's number counts its element's sites in the structure's order.", "Spin–orbit coupling is left out, which can move the gradients at and beside In. In our tests it moved some heavy elements' by next to nothing, and Bi's in Bi₂Se₃ by over half."], "caution": "Some of these results are doubtful; see the notes after them.", "values": {"sites": {"Y1": {"Vzz_1e21_V_per_m2": 0.26, "asymmetry": 0.0}, "Y2": {"Vzz_1e21_V_per_m2": -0.79, "asymmetry": 0.0}, "In": {"Vzz_1e21_V_per_m2": -27.8, "asymmetry": 0.0, "Vzz_axis": "along c", "isotope": "115In", "quadrupole_coupling_size_MHz": 519, "highest_NQR_line_MHz": 86.5}, "S": {"Vzz_1e21_V_per_m2": 0.02}}}, "structure": {"cell": {"a": 3.785, "c": 24.156}, "sites": [["Y", "3a", 0, 0, 0], ["Y", "3a", 0, 0, 0.1999], ["In", "3a", 0, 0, 0.4331], ["S", "3a", 0, 0, 0.601]], "relaxed_in": "r²SCAN+rVV10", "starting_structure": "a calculated one from the Alexandria database"}, "ground_state": {"method": "r²SCAN+rVV10", "program": "dft", "energy_above_hull_meV_per_atom": 84, "magnetic_order": "none"}, "notes_on_the_results": {"notes": ["By Löwdin's projections, In's p orbital along the axis of Vzz holds 1.08 electrons, and the two across it 0.62 each on average. These counts move charge from anions to cations, so they compare only between sites with like neighbours, and to about 0.03 electron. In our tests such counts followed large changes of a gradient, but not always those of about 10%.", "At Y1, Y2 and S, a coarser mesh of k-points may change the gradient by up to a quarter, or by 0.04 × 10²¹ V/m² where it is small.", "At S the asymmetry comes out as 0.00, and 33S's coupling and highest NQR line as 0.035 and 0.017 MHz. Only Vzz is given as a value, and it shows only that the gradient is near zero, since in a metal so small a one may be mostly the k-mesh's noise.", "The remaining notes are on the crystal's structure and ground state.", "Another structure of this formula, one from Alexandria in space group R-3m, lies 51 meV per atom below the crystal."]}, "run_times": {"this_property": ["r²SCAN+rVV10 single point with electric field gradients, 2 runs (4 atoms): 14 s (4,624 k-points) and 21 s (10,800 k-points) on 16 vCPUs (AMD EPYC).", "r²SCAN+rVV10 single point (4 atoms, 2,700 k-points, spin-polarised): 59 s on 16 vCPUs (AMD EPYC).", "Together these used 25 vCPU-minutes."]}}